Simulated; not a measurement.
{"formula": "Hf4FeSi", "space_group": "P4/mcc", "property": "magnetocrystalline anisotropy and orbital moments", "method": {"name": "r²SCAN with spin–orbit coupling, in the projected form, by second variation, summed by tetrahedra", "program": "dft", "known_error": "On 20 ferromagnetic metals in our tests, given their measured structures and orders, it had the measured easy direction for 16 and the anisotropy constant within a factor of two for 10, but another order can reverse its sign. r²SCAN has no unique form for spins that can tilt. On 60 random magnets with small cells, in the DFT code but with smearing, older PAW data and coarser k-meshes, the spin–orbit part in its multicollinear form, which we trust less, differed from the projected form's by a median of 21%, and had the other sign for 6. In the projected form, second variation came within 10% of self-consistent runs for 56 of the 58 of those that had both."}, "notes": ["With so heavy an element, second variation can be a third off a self-consistent result.", "The anisotropy is for 0 K, and includes the dipolar energy. We haven't tested the orbital moments against measurements.", "The remaining notes are on the crystal's structure and ground state.", "r²SCAN puts the magnetic metals Cr, Fe and Co too low in energy beside many of their compounds, so one that has been made can seem unstable, most of all where that element is among its competing phases.", "r²SCAN can give a metal moments that are too large, or that the real one lacks, and can choose the wrong order."], "structure": {"cell": {"a": 6.538, "c": 5.181}, "sites": [["Hf", "8m", 0.1566, 0.3363, 0], ["Fe", "2a", 0, 0, 0.25], ["Si", "2c", 0.5, 0.5, 0.25]], "relaxed_in": "r²SCAN", "starting_structure": "a calculated one from the Alexandria database"}, "values": {"anisotropy_constant_MJ_per_m3": -6.17, "anisotropy_energy_meV_per_magnetic_atom": -4.3, "easy_plane_at_right_angles_to": "c", "direction_is_clear_of_the_k_point_error": true, "spin_magnetisation_T": 0.09, "orbital_moments_μB": {"spins along c": {"Hf": -0.014, "Fe": 0.053}, "spins along a": {"Hf": -0.028, "Fe": 0.027}}}, "ground_state": {"method": "r²SCAN", "program": "dft", "energy_above_hull_meV_per_atom": 84, "magnetic_order": "ferromagnetic"}, "notes_on_the_results": {"notes": ["Spin–orbit coupling is added to the collinear state by second variation. In r²SCAN the spin moments within atomic spheres are Hf −0.15, Fe 2.11 μB.", "The spins lie in the plane at right angles to c. Along c they cost 4.27 meV per magnetic atom more, so K = −6.17 MJ/m³, to within about 0.10 from the k-points and how they are summed.", "In meV per magnetic atom, the energy along a less that along c is made of −4.17 from spin–orbit coupling in second variation with smearing, −0.14 from removing the smearing and +0.04 from the dipolar fields between the atoms (without a sample's shape). Half the change in each element's spin–orbit energy is Hf −3.65, Fe −0.21, Si +0.00. That splits what two elements cause together equally between them, and would add up to the first part if second order were exact.", "Orbital moments are means over a site's atoms, projected on orthogonalised (Löwdin) atomic orbitals, in second variation, and positive where parallel to the atom's spin.", "The anisotropy field 2|K|/M would be 172.6 T, but no field, magnetic hardness or energy product is given as a value where μ₀M is under 0.2 T.", "The dipolar part is summed over the spin density of the run without spin–orbit coupling. It leaves out each atom's field on itself, taking an atom to be all the points that lie nearest to it.", "In its projected form, r²SCAN sees the spin density only along the direction that is being tested, so a tilt of the spins away from that direction has no exchange field.", "The finest k-mesh has 1,792 points. The directions' energies are summed on it by tetrahedra, which have no smearing but converge more slowly with the k-mesh. The density, the spin and orbital moments and the elements' shares have a Gaussian smearing of 0.1 eV. The PAW data and the cutoff, of 561 eV, are the defaults of the DFT code."]}, "run_times": {"this_property": ["r²SCAN single point (12 atoms, 224 k-points, spin-polarised): 62 s on 8 vCPUs (Intel Xeon).", "NumPy and SciPy, dipolar sum over the spin density: 9 s on 8 vCPUs (Intel Xeon).", "r²SCAN single point with force-theorem magnetic anisotropy, continued from the converged state (12 atoms, 224 k-points, 1,792-point k-mesh for the non-self-consistent bands, spin-polarised): 10 min on 8 vCPUs (Intel Xeon).", "Together these used 90 vCPU-minutes."]}}